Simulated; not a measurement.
{"formula": "RhRuF6", "space_group": "R-3", "property": "Bader charges", "method": {"name": "r²SCAN, with Bader's analysis of the density", "program": "our DFT code", "known_error": "In our tests on over 100 crystals, our DFT code's and VASP's mean charges of an element differed by 0.01 e in the median, and by about 0.3 e at most, in perchlorates, where our DFT code's match a calculation with all the electrons."}, "notes": ["A Bader charge is not an oxidation state: in a salt it's usually smaller, and in an alloy it also counts how the atoms share the space.", "Our own script averages the atoms' charges, and gives any maximum of the density on a bond between two like atoms of a non-metal or metalloid to those atoms.", "The remaining notes are on the crystal's structure and ground state.", "r²SCAN can choose the wrong magnetic order, or give one to a crystal that really has none."], "caution": "The crystal's structure or ground state is in some doubt; see the notes after the results.", "structure": {"cell": {"a": 4.935, "c": 13.653}, "sites": [["Rh", "3a", 0, 0, 0], ["Ru", "3b", 0, 0, 0.5], ["F", "18f", 0.0048, 0.3414, 0.2508]], "relaxed_in": "r²SCAN", "starting_structure": "a calculated one from the Open Quantum Materials Database"}, "values": {"mean_charges_e": {"Rh": 1.67, "Ru": 1.91, "F": -0.6}, "mean_basin_volumes_Å3": {"Rh": 12.1, "Ru": 11.7, "F": 12.0}}, "ground_state": {"method": "r²SCAN", "program": "our DFT code", "energy_above_hull_meV_per_atom": 0, "magnetic_order": "antiferromagnetic", "kind_of_order_is_decided_in_this_method": false}, "notes_on_the_results": {"notes": ["The remaining notes are on the crystal's structure and ground state.", "The magnetic order is undecided, since the lowest states are too close to rank with confidence.", "Without a U, the gap in r²SCAN of a compound with moments on an open d shell can be several times too narrow.", "The ground state leaves out spin–orbit coupling, which is strong on Ru, and can change or remove the moments, and with them the order and any gap."]}, "run_times": {"this_property": ["Our DFT code, r²SCAN single point with Bader charges (16 atoms, 216 k-points, spin-polarised): 24 s on 16 vCPUs (AMD EPYC)."]}}